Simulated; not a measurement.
{"formula": "VPd8", "space_group": "I4/mmm", "property": "magnetic ground state among collinear orders", "method": {"name": "r²SCAN", "program": "dft", "known_error": "On metals of V to Ni other than oxides and halides in our tests, it told rightly whether a magnet has a net moment or is an antiferromagnet in 82 of 96, made strong magnets' net moments 14% too large on average, and gave moments to 13 of 22 that have no magnetic order. Its competing phases and elements may have used any of our builds. Put on one zero, their energies agreed within 0.13 meV per atom in nine of ten, but about one magnetic run in fifty ended in another state."}, "notes": ["The moments are spins alone, and a site's is that within a sphere whose radius is about 0.4 of its atom's shortest bond.", "A label such as Pd2 counts that element's sites, in the structure's order.", "Plain r²SCAN's moments in the antiferromagnetic metals that we tested were about right where the measured ones are large, but 1 to 2 μB too high where those are about 2 μB or less. Plain r²SCAN also gives moments, small or large, to many metals that have no magnetic order."], "caution": "Some of these results are doubtful; see the notes after them.", "values": {"magnetic_order": "antiferromagnetic", "kind_of_order_is_decided_in_this_method": false, "net_moment_μB_per_formula_unit": 0.0, "site_moments_μB": {"V": [1.05, -1.05], "Pd2": [0.03, -0.03]}, "list_of_orders": [{"order": "the ground state's order (spins opposed in all of the V–V pairs at 3.87 Å and half at 6.14 Å)", "energy_meV_per_magnetic_atom": -6.1}, {"order": "spins opposed in none of the V–V pairs at 3.87 Å and all at 6.14 Å (0.8 μB on V)", "energy_meV_per_magnetic_atom": -1.3}, {"order": "parallel spins on V (0.5 μB on V)", "energy_meV_per_magnetic_atom": 0}, {"order": "spins opposed in none of the V–V pairs at 3.87 Å and half at 6.14 Å (0.6 μB on V)", "energy_meV_per_magnetic_atom": 0.2}]}, "structure": {"cell": {"a": 8.26, "c": 3.865}, "sites": [["V", "2a", 0, 0, 0], ["Pd", "8h", 0.3379, 0.3379, 0], ["Pd", "8i", 0.3287, 0, 0]], "relaxed_in": "r²SCAN", "starting_structure": "a calculated one from the Alexandria database"}, "ground_state": {"method": "r²SCAN", "program": "dft", "energy_above_hull_meV_per_atom": 0}, "notes_on_the_results": {"notes": ["By their coarse meshes of k-points, the list's energies can be several meV off.", "The magnetic order is undecided, since the lowest states are too close to rank with confidence. The values are for one of them. Spins are opposed in all of the V–V pairs at 3.87 Å. The spins form alternating (101) layers, 3.5 Å apart.", "This is the lowest state found from six collinear starts. The list's distances and energies, per V, are from rougher runs with fewer k-points, on the structure relaxed from parallel spins. With the two compared states relaxed and with the full k-points, this state lies 3.9 meV per V below the state without moments. The list leaves out the state without moments, which lies at +1.3."]}}